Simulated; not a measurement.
{"material": "amorphous As₁₉Si₁₈Sb₅Se₅₈", "nominal_atomic_percent": {"As": 19.0, "Sb": 5.0, "Se": 58.0, "Si": 18.0}, "how_its_cells_were_made": "A learned potential (a NEP) cooled 6 melts of about 100 atoms (starting temperature 1200 K) at 0.7 K/ps, under 0.3 GPa, and another, PET-MAD, annealed them. VASP, in r²SCAN+rVV10 without spin, then relaxed each glass's atoms and volume at 0 K. The melts were cooled under a load, which was chosen to bring six trial glasses near their measured densities. So fast a quench leaves more disorder than a real glass has, and the composition may really crystallise or unmix.", "cell": "Number 3 of 6. One cell's values scatter about the glass's.", "atoms_in_the_cell": {"As": 19, "Sb": 5, "Se": 58, "Si": 18}, "structure": {"method": "A learned potential's quench, last relaxed in r²SCAN+rVV10 by our DFT code.", "cubic_cell_side_angstrom": 14.597, "positions_angstrom": {"As": [[9.68, 3.0, 3.22], [1.73, 4.88, 9.95], [13.52, 14.03, 13.56], [9.59, 13.37, 7.97], [8.03, 12.14, 3.61], [5.0, 2.83, 8.46], [7.57, 9.72, 3.79], [9.59, 0.7, 5.69], [14.01, 6.69, 8.11], [9.56, 12.5, 1.71], [11.95, 2.88, 6.28], [9.54, 3.19, 5.69], [3.88, 2.45, 11.99], [5.46, 12.45, 12.83], [8.75, 0.66, 3.37], [0.65, 9.52, 12.73], [13.44, 7.86, 10.26], [1.28, 8.37, 10.59], [9.82, 8.74, 4.36]], "Sb": [[1.84, 12.52, 13.83], [1.66, 0.42, 9.71], [2.69, 1.59, 6.01], [14.07, 11.57, 6.54], [11.62, 13.1, 11.85]], "Se": [[7.46, 3.85, 2.81], [4.62, 10.89, 7.41], [11.2, 2.51, 8.6], [11.71, 6.52, 7.37], [11.83, 7.21, 13.87], [4.17, 0.63, 9.05], [1.63, 11.33, 5.1], [1.45, 2.76, 11.2], [9.68, 10.38, 0.55], [3.2, 6.92, 0.7], [5.81, 11.34, 10.72], [11.38, 12.43, 3.33], [11.05, 5.26, 10.8], [11.96, 0.71, 5.22], [6.53, 0.92, 4.32], [12.27, 0.66, 0.72], [12.26, 9.76, 9.23], [4.96, 7.72, 9.83], [3.49, 13.76, 12.28], [12.86, 13.7, 9.62], [4.06, 3.53, 2.88], [14.14, 4.46, 9.01], [0.94, 2.39, 4.27], [6.16, 9.11, 0.23], [2.64, 8.05, 6.88], [3.17, 3.86, 7.26], [5.44, 0.9, 0.57], [1.03, 11.07, 8.56], [7.73, 5.06, 8.94], [9.75, 9.68, 6.58], [8.73, 8.23, 9.9], [3.9, 3.96, 13.81], [10.21, 0.69, 11.39], [6.5, 7.78, 6.7], [2.83, 10.09, 13.6], [10.96, 3.87, 14.45], [7.22, 14.04, 12.32], [1.16, 6.29, 11.87], [4.96, 4.03, 10.6], [8.96, 7.03, 1.4], [6.15, 12.41, 2.13], [7.37, 14.18, 8.45], [1.37, 6.39, 3.95], [3.31, 13.93, 3.4], [12.13, 6.03, 2.93], [5.75, 6.89, 3.48], [9.06, 6.47, 4.99], [8.24, 5.87, 12.76], [13.2, 11.96, 0.19], [14.56, 4.96, 0.69], [9.38, 11.79, 9.88], [14.58, 8.64, 1.71], [1.69, 1.44, 0.68], [0.04, 13.6, 3.28], [13.43, 9.19, 5.71], [3.55, 9.53, 3.03], [0.61, 0.9, 7.45], [0.28, 11.76, 11.81]], "Si": [[5.39, 14.53, 2.61], [12.85, 13.42, 1.91], [7.84, 6.06, 3.1], [4.66, 8.62, 7.74], [10.95, 0.35, 9.26], [2.46, 10.35, 6.95], [7.44, 12.89, 10.36], [4.83, 8.09, 1.76], [12.35, 5.48, 0.68], [10.49, 5.57, 12.99], [2.04, 7.96, 2.4], [8.94, 6.07, 10.6], [3.79, 2.49, 1.03], [6.98, 7.22, 8.85], [14.3, 6.46, 2.42], [8.06, 9.14, 1.54], [1.54, 0.72, 2.81], [11.76, 8.81, 7.22]]}}, "density": {"method": "The volume that VASP's r²SCAN+rVV10 gave after the learned potential's quench.", "known_error": "It was about 4% under the measured density in 32 chalcogenide glasses and films.", "g_per_cm3": 3.8}, "thermal_conductivity": {"method": "Calculated by the harmonic theory of Allen and Feldman, in r²SCAN+rVV10 without spin, by our plane-wave PAW DFT code. That relaxed the cell's atoms again at its volume, to 0.003 eV/Å, and found its force constants by perturbation theory, at 300 eV and Γ. They were interpolated to 4×4×4 wavevectors, with the long-ranged forces of the Born charges. A mode's diffusivity sums its couplings to the others by the heat flux, and we gave that sum's delta function a Gaussian's standard deviation of 0.45 meV, which is four spacings of the lower half of the modes. The modes have Bose–Einstein statistics, and the structure is frozen at every temperature. Anharmonicity, the long free paths of sound waves, any electrons' heat and a film's interfaces are left out.", "known_error": "It usually reads low, and it failed its check on changes. For about 35 chalcogenide glasses and films at room temperature, it gave a median of about 0.75 of the measured value, and 0.6 to 1.15 for eight in ten. Most bulk selenides read about 0.7, as did Ge₂Sb₂Te₅, the best-measured film, while one laboratory's films and two Te-rich glasses mostly read high. It followed the changes among bulk Ge–Ga–Se glasses, but among like tellurides it did worse than assuming none. Other temperatures are unchecked, and many such glasses soften or crystallise below 600 K.", "cautions": ["Some of these results are doubtful; see the notes after them."], "at_300_k_w_per_m_k": 0.145, "along_x_y_and_z_at_300_k_w_per_m_k": [0.198, 0.101, 0.137], "by_temperature_w_per_m_k": {"100 K": 0.122, "150 K": 0.133, "200 K": 0.139, "250 K": 0.143, "300 K": 0.145, "400 K": 0.148, "500 K": 0.149, "600 K": 0.15}, "notes_on_the_results": {"cautions": ["In this cell, some interpolated modes away from Γ are imaginary, and are left out."]}}, "dielectric_response": {"method": "Perturbation theory in r²SCAN+rVV10 by our DFT code, on one shifted k-point, with the ions' part from the harmonic modes at Γ. One soft mode can dominate that part in a cell.", "known_error": "These weren't checked against measurements, and defect levels in a quenched cell's gap can inflate them. In 99 chalcogenide cells the electronic constant was a median 6% above that of a method in VASP, and the static one 9%.", "electronic_dielectric_constant": 6.04, "static_dielectric_constant": 8.88, "mean_born_charges_e": {"As": 0.85, "Sb": 2.42, "Se": -1.2, "Si": 2.31}}, "run_times": ["r²SCAN+rVV10 relaxation, perturbation theory with a field and Allen–Feldman sums in our DFT code (100 atoms): 902 s on 16 vCPUs (AMD EPYC)."]}